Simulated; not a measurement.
{"material": "amorphous Si₉₃Zr₇ oxynitride with 62% N", "nominal_atomic_percent": {"N": 37.46, "O": 22.96, "Si": 36.81, "Zr": 2.77}, "how_its_cells_were_made": "The learned potential PET-MAD-S 1.6 cooled 6 melts of about 100 atoms (starting temperature 3800 to 4200 K) at 84 to 92 K/ps, with its pressure corrected to DFT's, to 45% of their starting temperature, and then to 300 K in a few ps. VASP, in r²SCAN+rVV10 without spin, then relaxed each glass's atoms and volume at 0 K. Springs kept the hot anions from pairing. So fast a quench leaves more disorder than a real glass has, and the composition may really crystallise or unmix.", "cell": "Number 2 of 6. One cell's values scatter about the glass's.", "atoms_in_the_cell": {"N": 38, "O": 23, "Si": 37, "Zr": 3}, "structure": {"method": "A learned potential's quench, last relaxed in r²SCAN+rVV10 by our DFT code.", "cubic_cell_side_angstrom": 10.604, "positions_angstrom": {"N": [[2.56, 4.12, 1.63], [9.7, 0.24, 8.14], [10.59, 1.52, 5.79], [5.43, 1.64, 1.56], [7.2, 0.14, 9.2], [1.4, 8.24, 6.11], [1.74, 7.31, 3.46], [5.56, 0.32, 4.31], [3.92, 2.81, 3.59], [4.16, 9.98, 2.2], [10.37, 5.3, 2.33], [1.5, 5.29, 9.42], [4.95, 4.26, 6.02], [8.29, 2.64, 8.64], [9.19, 4.03, 10.5], [5.38, 3.06, 9.82], [0.46, 2.77, 8.35], [6.56, 9.6, 1.0], [2.22, 1.36, 1.99], [4.01, 8.47, 4.71], [6.32, 3.02, 3.86], [9.88, 6.71, 4.76], [5.87, 9.75, 6.81], [5.65, 5.63, 8.4], [10.04, 6.68, 10.51], [5.9, 8.05, 3.14], [9.21, 9.27, 10.5], [2.03, 6.92, 0.58], [5.45, 6.96, 5.91], [4.15, 5.23, 0.01], [4.86, 5.46, 3.45], [4.66, 10.6, 9.81], [8.36, 1.14, 0.9], [1.85, 3.8, 6.36], [3.59, 8.69, 7.64], [7.75, 5.56, 6.47], [3.39, 3.91, 8.27], [0.92, 8.49, 8.93]], "O": [[1.8, 9.43, 1.47], [0.11, 2.29, 1.15], [9.84, 4.1, 5.39], [10.01, 0.61, 3.18], [8.85, 2.86, 2.89], [5.93, 8.29, 8.94], [6.11, 6.9, 0.44], [6.95, 4.14, 1.52], [9.97, 9.42, 5.18], [9.78, 5.05, 8.07], [7.89, 5.14, 3.83], [1.65, 0.12, 7.62], [1.16, 3.09, 3.86], [0.74, 0.26, 10.28], [2.08, 10.01, 4.01], [8.05, 0.26, 4.86], [9.49, 7.56, 7.19], [8.14, 7.55, 1.75], [10.5, 7.99, 2.13], [3.9, 1.84, 6.87], [7.89, 6.68, 9.05], [2.42, 2.16, 10.11], [7.15, 1.34, 6.82]], "Si": [[9.68, 0.35, 4.77], [4.68, 4.5, 9.22], [6.65, 0.26, 5.71], [1.61, 7.91, 1.85], [9.62, 3.61, 8.9], [1.98, 9.03, 7.6], [5.99, 5.55, 6.7], [10.31, 7.99, 5.85], [2.25, 8.49, 4.64], [5.34, 1.72, 3.29], [0.97, 6.94, 9.77], [0.37, 1.19, 7.46], [9.49, 1.66, 2.03], [2.51, 5.28, 0.37], [5.14, 0.05, 0.9], [4.7, 8.46, 6.46], [1.35, 1.5, 0.5], [1.66, 4.05, 8.15], [0.1, 6.6, 3.29], [7.56, 3.8, 3.01], [6.59, 7.99, 1.58], [5.78, 9.85, 8.63], [10.44, 9.83, 9.4], [8.84, 5.34, 5.13], [5.1, 6.94, 4.2], [4.98, 4.04, 4.32], [9.4, 7.91, 0.85], [8.71, 6.23, 7.75], [7.87, 10.32, 0.15], [9.92, 5.21, 0.78], [6.33, 6.85, 9.43], [2.35, 2.91, 2.78], [4.99, 9.46, 3.58], [8.13, 1.06, 8.1], [0.56, 3.14, 5.35], [2.54, 10.43, 2.5], [3.58, 3.42, 6.63]], "Zr": [[3.93, 1.71, 8.93], [7.39, 2.74, 10.54], [4.76, 3.87, 1.42]]}}, "density": {"method": "The volume that VASP's r²SCAN+rVV10 gave after the learned potential's quench.", "known_error": "It was 4% from the measured density (root mean square) in 45 oxide glasses and dense films.", "g_per_cm3": 3.08}, "thermal_conductivity": {"method": "Calculated by the harmonic theory of Allen and Feldman, in r²SCAN+rVV10 without spin, by our plane-wave PAW DFT code. That relaxed the cell's atoms again at its volume, to 0.003 eV/Å, and found its force constants by perturbation theory, at 500 eV and Γ. They were interpolated to 4×4×4 wavevectors, with the long-ranged forces of the Born charges. A mode's diffusivity sums its couplings to the others by the heat flux, and we gave that sum's delta function a Gaussian's standard deviation of 1.7 meV, which is four spacings of the lower half of the modes. The modes have Bose–Einstein statistics, and the structure is frozen at every temperature. Anharmonicity, the long free paths of sound waves, any electrons' heat and a film's interfaces are left out.", "known_error": "It usually reads low, and it failed its check on films. For about 55 bulk oxide glasses at room temperature, it gave a median 0.8 of the measured value, and 0.65 to 1.1 for eight in ten. About a quarter of those were measured as diffusivities, which we multiplied by our own heat capacities. For 19 oxide and nitride films the median was 0.8 too, but that range was 0.5 to 1.6, and it predicted the changes between one laboratory's films no better than assuming none. In–Zn and In–Ga–Zn oxides read 0.45 to 0.75, and no oxide of Hf or Zr could be checked. Other temperatures are nearly unchecked, and the cold values can be much lower still, as Si₃N₄'s was at 100 K.", "at_300_k_w_per_m_k": 1.18, "along_x_y_and_z_at_300_k_w_per_m_k": [1.09, 1.19, 1.25], "by_temperature_w_per_m_k": {"100 K": 0.45, "150 K": 0.713, "200 K": 0.914, "250 K": 1.07, "300 K": 1.18, "400 K": 1.34, "500 K": 1.43, "600 K": 1.49}}, "dielectric_response": {"method": "Perturbation theory in r²SCAN+rVV10 by our DFT code, on a shifted 2×2×2 mesh, with the ions' part from the harmonic modes at Γ. One soft mode can dominate that part in a cell.", "known_error": "These weren't themselves checked against measurements. In 356 oxide cells both constants were a median 2% above those of a method in VASP, whose static constant erred by about 25% against measured oxides. That one was 1.6 to 1.8 times too high for five of nine films with much La or Zr, and only 0.4 to 0.6 of the four highest measured constants, those of Nb₂O₅, SrTa₂O₆, LaLuO₃ and a bismuth borate.", "electronic_dielectric_constant": 3.63, "static_dielectric_constant": 7.85, "mean_born_charges_e": {"N": -2.35, "O": -1.97, "Si": 3.3, "Zr": 4.18}}, "run_times": ["r²SCAN+rVV10 relaxation, perturbation theory with a field and Allen–Feldman sums in our DFT code (101 atoms): 378 s on 16 vCPUs (AMD EPYC)."]}